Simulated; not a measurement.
{"material": "amorphous La₀.₈Sc₀.₂O₁.₅ on GaN", "family": "amorphous insulators on GaN and silicon carbide", "design": {"channel": "GaN", "host": "La", "guest": "Sc", "share": 0.2, "nitrogen": 0}, "what": "one periodic stack of amorphous La₀.₈Sc₀.₂O₁.₅ and GaN(0001), with two interfaces", "formula": "Ga120La32Sc8H18N120O69", "method": "Quenched from the melt with the learned potential PET-MAD, and partly relaxed in r²SCAN with the channel's inner planes held. The barriers use this stack's line-up, HSE06 edges for the channel, and dielectric-dependent PBE0 edges for the vibrating glass. The channel is two mirrored halves, whose backs are capped with hydrogen and face each other across a gap.", "check_against_measurements": {"summary": "Barriers for holes were compared with 18 photoemission values from three groups, mostly of simple oxides on GaN. A change of insulator within one group's values was 0.63 eV off, against 1.03 eV for predicting no change, but among the metal oxides alone it was hardly better than predicting no change. Barriers for electrons failed the same check (1.6 eV off, no better than no change), and oxynitrides, the interface's own dipole and the other properties are unchecked.", "properties": {"barrier for holes": {"bar": "missed, with an error in a change of 0.63 eV, where 0.5 was allowed and predicting no change gives 1.03", "least_change_taken_as_resolved": "0.65 eV"}}, "failed": {"barrier for electrons": "an error in a change of 1.63 eV, against a bar of 0.50 and 1.60 for predicting no change"}}, "known_limit": "Against 12 measured cases on GaN and SiC, ten of this method's conduction edges were within about 0.8 eV, as often high as low. MgO's was about 3 eV too low, and that of an oxide of Al and Ti 1.5 eV too high. So a change in the barrier for electrons between insulators was no better than predicting none.", "caveats": ["By our own rule, a cell is partly crystallised if its cations' strongest Bragg peak is over half a perfect crystal's. Glassy ones have 0.15 to 0.4 of it, and some lie between.", "The hybrid's gaps of these glasses can miss those of real films by about 2 eV either way. Silica's is 9.9 eV against a measured 8.9 (Afanas'ev and Stesmans, 2000), and MgO's barriers on GaN are 2.3 eV for holes and 0.1 for electrons, against a measured 1.2 and 2.8 (Supardan and colleagues, 2019)."], "against_photoemission": "This very pair wasn't compared. In the check's La₂O₃ on GaN, the barrier for holes is 0.97 eV below one group's measured value. This design may miss by another amount.", "quench_ps": 13.8, "partly_crystallised": false, "strongest_bragg_peak_of_the_cations": 0.281, "barriers_ev": {"electrons": 1.685, "holes": 0.486}, "r2scan_gap_at_one_k_point_ev": 1.93, "largest_force_left_ev_angstrom": 0.308, "structure_from_learned_potential": {"lattice_angstrom": [[9.567, 5.524, 0.0], [-9.567, 5.524, 0.0], [0.0, 0.0, 48.049]], "sites_fractional": [["Ga", 0.9985, 0.4968, 0.5864], ["Ga", 0.1653, 0.8241, 0.5861], ["Ga", 0.0106, 0.0029, 0.5844], ["Ga", 0.1669, 0.337, 0.5731], ["Ga", 0.3356, 0.6713, 0.5838], ["Ga", 0.3397, 0.1695, 0.586], ["Ga", 0.4888, 0.4955, 0.5807], ["Ga", 0.6634, 0.828, 0.5826], ["Ga", 0.5036, 0.0052, 0.5857], ["Ga", 0.6707, 0.3367, 0.5847], ["Ga", 0.8367, 0.6707, 0.5867], ["Ga", 0.8397, 0.1604, 0.5844], ["N", 0.1643, 0.6609, 0.5708], ["N", 0.3323, 0.9982, 0.5725], ["N", 0.1736, 0.1714, 0.5701], ["N", 0.3307, 0.5065, 0.5676], ["N", 0.5011, 0.8379, 0.5703], ["N", 0.5024, 0.3324, 0.5704], ["N", 0.6645, 0.661, 0.5707], ["N", 0.8373, 0.994, 0.5708], ["N", 0.6731, 0.169, 0.5719], ["N", 0.8371, 0.5039, 0.5719], ["N", 0.0037, 0.8331, 0.5715], ["N", 0.9968, 0.3319, 0.5697], ["Ga", 0.1659, 0.6659, 0.5304], ["Ga", 0.333, 0.9989, 0.5311], ["Ga", 0.1676, 0.1641, 0.5288], ["Ga", 0.3354, 0.5036, 0.5274], ["Ga", 0.5001, 0.8345, 0.5299], ["Ga", 0.5005, 0.3322, 0.5299], ["Ga", 0.6679, 0.6664, 0.53], ["Ga", 0.834, 0.9992, 0.5301], ["Ga", 0.6669, 0.1667, 0.5306], ["Ga", 0.8339, 0.5012, 0.5309], ["Ga", 0.0004, 0.8322, 0.5307], ["Ga", 0.9963, 0.3337, 0.5287], ["N", 0.0, 0.5, 0.5166], ["N", 0.1667, 0.8333, 0.5166], ["N", 0.0, 0.0, 0.5166], ["N", 0.1667, 0.3333, 0.5166], ["N", 0.3333, 0.6667, 0.5166], ["N", 0.3333, 0.1667, 0.5166], ["N", 0.5, 0.5, 0.5166], ["N", 0.6667, 0.8333, 0.5166], ["N", 0.5, 0.0, 0.5166], ["N", 0.6667, 0.3333, 0.5166], ["N", 0.8333, 0.6667, 0.5166], ["N", 0.8333, 0.1667, 0.5166], ["Ga", 0.0, 0.5, 0.4758], ["Ga", 0.1667, 0.8333, 0.4758], ["Ga", 0.0, 0.0, 0.4758], ["Ga", 0.1667, 0.3333, 0.4758], ["Ga", 0.3333, 0.6667, 0.4758], ["Ga", 0.3333, 0.1667, 0.4758], ["Ga", 0.5, 0.5, 0.4758], ["Ga", 0.6667, 0.8333, 0.4758], ["Ga", 0.5, 0.0, 0.4758], ["Ga", 0.6667, 0.3333, 0.4758], ["Ga", 0.8333, 0.6667, 0.4758], ["Ga", 0.8333, 0.1667, 0.4758], ["N", 0.1667, 0.6667, 0.4625], ["N", 0.3333, 1.0, 0.4625], ["N", 0.1667, 0.1667, 0.4625], ["N", 0.3333, 0.5, 0.4625], ["N", 0.5, 0.8333, 0.4625], ["N", 0.5, 0.3333, 0.4625], ["N", 0.6667, 0.6667, 0.4625], ["N", 0.8333, 1.0, 0.4625], ["N", 0.6667, 0.1667, 0.4625], ["N", 0.8333, 0.5, 0.4625], ["N", 0.0, 0.8333, 0.4625], ["N", 1.0, 0.3333, 0.4625], ["Ga", 0.1667, 0.6667, 0.4218], ["Ga", 0.3333, 1.0, 0.4218], ["Ga", 0.1667, 0.1667, 0.4218], ["Ga", 0.3333, 0.5, 0.4218], ["Ga", 0.5, 0.8333, 0.4218], ["Ga", 0.5, 0.3333, 0.4218], ["Ga", 0.6667, 0.6667, 0.4218], ["Ga", 0.8333, 1.0, 0.4218], ["Ga", 0.6667, 0.1667, 0.4218], ["Ga", 0.8333, 0.5, 0.4218], ["Ga", 0.0, 0.8333, 0.4218], ["Ga", 1.0, 0.3333, 0.4218], ["N", 0.0, 0.5, 0.4085], ["N", 0.1667, 0.8333, 0.4085], ["N", 0.0, 0.0, 0.4085], ["N", 0.1667, 0.3333, 0.4085], ["N", 0.3333, 0.6667, 0.4085], ["N", 0.3333, 0.1667, 0.4085], ["N", 0.5, 0.5, 0.4085], ["N", 0.6667, 0.8333, 0.4085], ["N", 0.5, 0.0, 0.4085], ["N", 0.6667, 0.3333, 0.4085], ["N", 0.8333, 0.6667, 0.4085], ["N", 0.8333, 0.1667, 0.4085], ["Ga", 0.0, 0.5, 0.3677], ["Ga", 0.1667, 0.8333, 0.3677], ["Ga", 0.0, 0.0, 0.3677], ["Ga", 0.1667, 0.3333, 0.3677], ["Ga", 0.3333, 0.6667, 0.3677], ["Ga", 0.3333, 0.1667, 0.3677], ["Ga", 0.5, 0.5, 0.3677], ["Ga", 0.6667, 0.8333, 0.3677], ["Ga", 0.5, 0.0, 0.3677], ["Ga", 0.6667, 0.3333, 0.3677], ["Ga", 0.8333, 0.6667, 0.3677], ["Ga", 0.8333, 0.1667, 0.3677], ["N", 0.1667, 0.6667, 0.3544], ["N", 0.3333, 1.0, 0.3544], ["N", 0.1667, 0.1667, 0.3544], ["N", 0.3333, 0.5, 0.3544], ["N", 0.5, 0.8333, 0.3544], ["N", 0.5, 0.3333, 0.3544], ["N", 0.6667, 0.6667, 0.3544], ["N", 0.8333, 1.0, 0.3544], ["N", 0.6667, 0.1667, 0.3544], ["N", 0.8333, 0.5, 0.3544], ["N", 0.0, 0.8333, 0.3544], ["N", 1.0, 0.3333, 0.3544], ["H", 0.3333, 1.0, 0.3332], ["H", 0.1667, 0.1667, 0.3332], ["H", 0.3333, 0.5, 0.3332], ["H", 0.5, 0.8333, 0.3332], ["H", 0.6667, 0.6667, 0.3332], ["H", 0.6667, 0.1667, 0.3332], ["H", 0.8333, 0.5, 0.3332], ["H", 0.0, 0.8333, 0.3332], ["H", 1.0, 0.3333, 0.3332], ["Ga", 0.9954, 0.4921, 0.0002], ["Ga", 0.1581, 0.8203, 0.9965], ["Ga", 0.9982, 0.9936, 0.9986], ["Ga", 0.1695, 0.3306, 0.0072], ["Ga", 0.3342, 0.6637, 0.9995], ["Ga", 0.3371, 0.1708, 0.9999], ["Ga", 0.5167, 0.4972, 0.0025], ["Ga", 0.6712, 0.8335, 0.0011], ["Ga", 0.498, 0.9975, 0.9961], ["Ga", 0.6665, 0.3456, 0.002], ["Ga", 0.8162, 0.6484, 0.004], ["Ga", 0.8373, 0.1604, 0.9977], ["N", 0.1651, 0.6597, 0.0125], ["N", 0.3273, 0.9942, 0.0105], ["N", 0.1655, 0.1609, 0.0133], ["N", 0.3418, 0.497, 0.012], ["N", 0.5009, 0.8339, 0.0123], ["N", 0.4974, 0.3268, 0.0166], ["N", 0.6645, 0.669, 0.0167], ["N", 0.8367, 0.999, 0.0138], ["N", 0.6685, 0.1706, 0.0093], ["N", 0.8367, 0.4963, 0.0161], ["N", 0.9918, 0.8214, 0.0115], ["N", 0.0009, 0.3283, 0.0135], ["Ga", 0.1663, 0.6665, 0.0534], ["Ga", 0.3328, 0.9986, 0.0525], ["Ga", 0.1666, 0.1639, 0.0547], ["Ga", 0.3362, 0.5019, 0.0546], ["Ga", 0.5005, 0.8342, 0.0534], ["Ga", 0.4995, 0.3322, 0.056], ["Ga", 0.6667, 0.6678, 0.0561], ["Ga", 0.8341, 0.0001, 0.054], ["Ga", 0.6665, 0.1664, 0.0527], ["Ga", 0.834, 0.4994, 0.0558], ["Ga", 0.9999, 0.8322, 0.0534], ["Ga", 0.9981, 0.3325, 0.0547], ["N", 0.0, 0.5, 0.0674], ["N", 0.1667, 0.8333, 0.0674], ["N", 0.0, 0.0, 0.0674], ["N", 0.1667, 0.3333, 0.0674], ["N", 0.3333, 0.6667, 0.0674], ["N", 0.3333, 0.1667, 0.0674], ["N", 0.5, 0.5, 0.0674], ["N", 0.6667, 0.8333, 0.0674], ["N", 0.5, 0.0, 0.0674], ["N", 0.6667, 0.3333, 0.0674], ["N", 0.8333, 0.6667, 0.0674], ["N", 0.8333, 0.1667, 0.0674], ["Ga", 0.0, 0.5, 0.1081], ["Ga", 0.1667, 0.8333, 0.1081], ["Ga", 0.0, 0.0, 0.1081], ["Ga", 0.1667, 0.3333, 0.1081], ["Ga", 0.3333, 0.6667, 0.1081], ["Ga", 0.3333, 0.1667, 0.1081], ["Ga", 0.5, 0.5, 0.1081], ["Ga", 0.6667, 0.8333, 0.1081], ["Ga", 0.5, 0.0, 0.1081], ["Ga", 0.6667, 0.3333, 0.1081], ["Ga", 0.8333, 0.6667, 0.1081], ["Ga", 0.8333, 0.1667, 0.1081], ["N", 0.1667, 0.6667, 0.1214], ["N", 0.3333, 1.0, 0.1214], ["N", 0.1667, 0.1667, 0.1214], ["N", 0.3333, 0.5, 0.1214], ["N", 0.5, 0.8333, 0.1214], ["N", 0.5, 0.3333, 0.1214], ["N", 0.6667, 0.6667, 0.1214], ["N", 0.8333, 1.0, 0.1214], ["N", 0.6667, 0.1667, 0.1214], ["N", 0.8333, 0.5, 0.1214], ["N", 0.0, 0.8333, 0.1214], ["N", 1.0, 0.3333, 0.1214], ["Ga", 0.1667, 0.6667, 0.1622], ["Ga", 0.3333, 1.0, 0.1622], ["Ga", 0.1667, 0.1667, 0.1622], ["Ga", 0.3333, 0.5, 0.1622], ["Ga", 0.5, 0.8333, 0.1622], ["Ga", 0.5, 0.3333, 0.1622], ["Ga", 0.6667, 0.6667, 0.1622], ["Ga", 0.8333, 1.0, 0.1622], ["Ga", 0.6667, 0.1667, 0.1622], ["Ga", 0.8333, 0.5, 0.1622], ["Ga", 0.0, 0.8333, 0.1622], ["Ga", 1.0, 0.3333, 0.1622], ["N", 0.0, 0.5, 0.1755], ["N", 0.1667, 0.8333, 0.1755], ["N", 0.0, 0.0, 0.1755], ["N", 0.1667, 0.3333, 0.1755], ["N", 0.3333, 0.6667, 0.1755], ["N", 0.3333, 0.1667, 0.1755], ["N", 0.5, 0.5, 0.1755], ["N", 0.6667, 0.8333, 0.1755], ["N", 0.5, 0.0, 0.1755], ["N", 0.6667, 0.3333, 0.1755], ["N", 0.8333, 0.6667, 0.1755], ["N", 0.8333, 0.1667, 0.1755], ["Ga", 0.0, 0.5, 0.2162], ["Ga", 0.1667, 0.8333, 0.2162], ["Ga", 0.0, 0.0, 0.2162], ["Ga", 0.1667, 0.3333, 0.2162], ["Ga", 0.3333, 0.6667, 0.2162], ["Ga", 0.3333, 0.1667, 0.2162], ["Ga", 0.5, 0.5, 0.2162], ["Ga", 0.6667, 0.8333, 0.2162], ["Ga", 0.5, 0.0, 0.2162], ["Ga", 0.6667, 0.3333, 0.2162], ["Ga", 0.8333, 0.6667, 0.2162], ["Ga", 0.8333, 0.1667, 0.2162], ["N", 0.1667, 0.6667, 0.2295], ["N", 0.3333, 1.0, 0.2295], ["N", 0.1667, 0.1667, 0.2295], ["N", 0.3333, 0.5, 0.2295], ["N", 0.5, 0.8333, 0.2295], ["N", 0.5, 0.3333, 0.2295], ["N", 0.6667, 0.6667, 0.2295], ["N", 0.8333, 1.0, 0.2295], ["N", 0.6667, 0.1667, 0.2295], ["N", 0.8333, 0.5, 0.2295], ["N", 0.0, 0.8333, 0.2295], ["N", 1.0, 0.3333, 0.2295], ["H", 0.3333, 1.0, 0.2508], ["H", 0.1667, 0.1667, 0.2508], ["H", 0.3333, 0.5, 0.2508], ["H", 0.5, 0.8333, 0.2508], ["H", 0.6667, 0.6667, 0.2508], ["H", 0.6667, 0.1667, 0.2508], ["H", 0.8333, 0.5, 0.2508], ["H", 0.0, 0.8333, 0.2508], ["H", 1.0, 0.3333, 0.2508], ["O", 0.688, 0.8052, 0.9642], ["O", 0.6621, 0.5019, 0.9762], ["Sc", 0.7268, 0.3607, 0.733], ["La", 0.7512, 0.9971, 0.8315], ["La", 0.2222, 0.9796, 0.6506], ["La", 0.7542, 0.2228, 0.6476], ["O", 0.4747, 0.4484, 0.8798], ["O", 0.052, 0.0261, 0.622], ["La", 0.7821, 0.2653, 0.9329], ["La", 0.0875, 0.9836, 0.8749], ["La", 0.6066, 0.5046, 0.6408], ["O", 0.6742, 0.6873, 0.6788], ["O", 0.1433, 0.7977, 0.958], ["O", 0.8975, 0.544, 0.8227], ["O", 0.3379, 0.1793, 0.624], ["O", 0.5211, 0.1959, 0.9157], ["O", 0.1082, 0.8393, 0.8389], ["O", 0.5532, 0.6927, 0.7389], ["O", 0.2234, 0.8969, 0.7733], ["La", 0.421, 0.3689, 0.8302], ["La", 0.86, 0.145, 0.7656], ["O", 0.3356, 0.6422, 0.9026], ["O", 0.8721, 0.1536, 0.6219], ["La", 0.1459, 0.0158, 0.8028], ["La", 0.0355, 0.6647, 0.7696], ["La", 0.0755, 0.4424, 0.7117], ["O", 0.5221, 0.0191, 0.6246], ["O", 0.0208, 0.9929, 0.9609], ["O", 0.6603, 0.6261, 0.8229], ["O", 0.8556, 0.1403, 0.9603], ["O", 0.3262, 0.6447, 0.9616], ["O", 0.6813, 0.9046, 0.7875], ["La", 0.3988, 0.7251, 0.771], ["La", 0.8414, 0.7668, 0.9359], ["La", 0.3035, 0.0275, 0.9369], ["O", 0.1183, 0.6593, 0.6823], ["O", 0.4228, 0.3879, 0.6728], ["O", 0.2432, 0.1384, 0.7403], ["La", 0.2145, 0.2921, 0.6417], ["La", 0.5257, 0.1091, 0.8725], ["O", 0.3786, 0.2292, 0.9635], ["O", 0.2415, 0.1532, 0.8443], ["O", 0.8319, 0.6902, 0.8723], ["O", 0.8473, 0.222, 0.8126], ["O", 0.9608, 0.7181, 0.726], ["Sc", 0.1696, 0.6106, 0.6443], ["Sc", 0.0045, 0.1247, 0.933], ["O", 0.9626, 0.3947, 0.7569], ["O", 0.002, 0.4702, 0.6244], ["La", 0.541, 0.4073, 0.9278], ["O", 0.9454, 0.4566, 0.9637], ["O", 0.7566, 0.2293, 0.8858], ["O", 0.0966, 0.211, 0.783], ["Sc", 0.3416, 0.2478, 0.7041], ["Sc", 0.8919, 0.7288, 0.8306], ["O", 0.2861, 0.9774, 0.7018], ["La", 0.8456, 0.9103, 0.6462], ["O", 0.8433, 0.3911, 0.6973], ["O", 0.896, 0.9561, 0.9087], ["O", 0.2197, 0.6455, 0.7362], ["Sc", 0.292, 0.8021, 0.7064], ["La", 0.5115, 0.7931, 0.935], ["Sc", 0.5138, 0.8529, 0.6416], ["O", 0.21, 0.6489, 0.8024], ["La", 0.2353, 0.3963, 0.8913], ["O", 0.1982, 0.4641, 0.6693], ["O", 0.9185, 0.9379, 0.8382], ["O", 0.4651, 0.9006, 0.7344], ["La", 0.4184, 0.0788, 0.7504], ["Sc", 0.2861, 0.3123, 0.7639], ["O", 0.9278, 0.7929, 0.7886], ["O", 0.6719, 0.1979, 0.759], ["O", 0.4203, 0.7782, 0.6799], ["O", 0.7701, 0.4787, 0.9195], ["La", 0.8966, 0.6362, 0.6818], ["O", 0.9967, 0.8639, 0.6743], ["O", 0.2841, 0.9312, 0.89], ["O", 0.1845, 0.1662, 0.9111], ["O", 0.6762, 0.3482, 0.6234], ["O", 0.8253, 0.6858, 0.625], ["O", 0.2897, 0.3876, 0.7245], ["O", 0.5993, 0.3002, 0.8426], ["La", 0.4365, 0.5748, 0.6958], ["O", 0.3461, 0.684, 0.6221], ["O", 0.5473, 0.8975, 0.8582], ["O", 0.5319, 0.284, 0.72], ["O", 0.0408, 0.3286, 0.9207], ["La", 0.2429, 0.7414, 0.8585], ["O", 0.1725, 0.1449, 0.6796], ["La", 0.6504, 0.902, 0.7106], ["La", 0.7234, 0.3443, 0.8015], ["La", 0.0506, 0.9606, 0.7185], ["O", 0.4899, 0.9836, 0.9577], ["O", 0.066, 0.5903, 0.8845], ["La", 0.1136, 0.4149, 0.8081], ["O", 0.6427, 0.809, 0.6207], ["O", 0.6231, 0.6635, 0.9175], ["O", 0.4222, 0.4646, 0.6168], ["O", 0.2425, 0.444, 0.8459], ["O", 0.353, 0.4888, 0.7873], ["O", 0.391, 0.236, 0.7888], ["O", 0.6922, 0.9957, 0.6671], ["La", 0.6169, 0.6812, 0.8704], ["La", 0.8323, 0.4701, 0.8725], ["O", 0.8765, 0.0287, 0.7266], ["La", 0.1244, 0.5912, 0.9329], ["La", 0.695, 0.6795, 0.7746], ["O", 0.1602, 0.7871, 0.6241], ["O", 0.7483, 0.496, 0.7638]]}, "structure_after_r2scan": {"lattice_angstrom": [[9.567, 5.524, 0.0], [-9.567, 5.524, 0.0], [0.0, 0.0, 48.049]], "sites_fractional": [["Ga", 0.9993, 0.4988, 0.586], ["Ga", 0.1654, 0.827, 0.5862], ["Ga", 0.009, 0.0025, 0.5845], ["Ga", 0.167, 0.3376, 0.5732], ["Ga", 0.3362, 0.6733, 0.5846], ["Ga", 0.3391, 0.1716, 0.5865], ["Ga", 0.4906, 0.4984, 0.5813], ["Ga", 0.6625, 0.8298, 0.5827], ["Ga", 0.5029, 0.006, 0.5856], ["Ga", 0.6714, 0.3354, 0.5845], ["Ga", 0.8343, 0.6704, 0.5867], ["Ga", 0.8404, 0.1617, 0.5845], ["N", 0.1656, 0.6635, 0.571], ["N", 0.3322, 0.0007, 0.5724], ["N", 0.1727, 0.1717, 0.57], ["N", 0.331, 0.508, 0.568], ["N", 0.5, 0.8386, 0.5702], ["N", 0.5031, 0.3342, 0.5707], ["N", 0.6642, 0.6636, 0.5705], ["N", 0.8369, 0.9952, 0.5707], ["N", 0.6736, 0.1685, 0.5715], ["N", 0.8368, 0.5045, 0.5717], ["N", 0.0025, 0.8329, 0.5714], ["N", 0.9973, 0.3334, 0.5695], ["Ga", 0.1663, 0.6663, 0.5307], ["Ga", 0.3329, 0.9993, 0.5313], ["Ga", 0.1676, 0.1641, 0.5291], ["Ga", 0.3356, 0.504, 0.5279], ["Ga", 0.4999, 0.8346, 0.5301], ["Ga", 0.5005, 0.3325, 0.5303], ["Ga", 0.6679, 0.6669, 0.5302], ["Ga", 0.8338, 0.9992, 0.5303], ["Ga", 0.667, 0.1666, 0.5307], ["Ga", 0.8339, 0.5015, 0.531], ["Ga", 0.0002, 0.8321, 0.5309], ["Ga", 0.9963, 0.3338, 0.5289], ["N", 0.0, 0.5, 0.5166], ["N", 0.1667, 0.8333, 0.5166], ["N", 0.0, 0.0, 0.5166], ["N", 0.1667, 0.3333, 0.5166], ["N", 0.3333, 0.6667, 0.5166], ["N", 0.3333, 0.1667, 0.5166], ["N", 0.5, 0.5, 0.5166], ["N", 0.6667, 0.8333, 0.5166], ["N", 0.5, 0.0, 0.5166], ["N", 0.6667, 0.3333, 0.5166], ["N", 0.8333, 0.6667, 0.5166], ["N", 0.8333, 0.1667, 0.5166], ["Ga", 0.0, 0.5, 0.4758], ["Ga", 0.1667, 0.8333, 0.4758], ["Ga", 0.0, 0.0, 0.4758], ["Ga", 0.1667, 0.3333, 0.4758], ["Ga", 0.3333, 0.6667, 0.4758], ["Ga", 0.3333, 0.1667, 0.4758], ["Ga", 0.5, 0.5, 0.4758], ["Ga", 0.6667, 0.8333, 0.4758], ["Ga", 0.5, 0.0, 0.4758], ["Ga", 0.6667, 0.3333, 0.4758], ["Ga", 0.8333, 0.6667, 0.4758], ["Ga", 0.8333, 0.1667, 0.4758], ["N", 0.1667, 0.6667, 0.4625], ["N", 0.3333, 1.0, 0.4625], ["N", 0.1667, 0.1667, 0.4625], ["N", 0.3333, 0.5, 0.4625], ["N", 0.5, 0.8333, 0.4625], ["N", 0.5, 0.3333, 0.4625], ["N", 0.6667, 0.6667, 0.4625], ["N", 0.8333, 1.0, 0.4625], ["N", 0.6667, 0.1667, 0.4625], ["N", 0.8333, 0.5, 0.4625], ["N", 0.0, 0.8333, 0.4625], ["N", 1.0, 0.3333, 0.4625], ["Ga", 0.1667, 0.6667, 0.4218], ["Ga", 0.3333, 1.0, 0.4218], ["Ga", 0.1667, 0.1667, 0.4218], ["Ga", 0.3333, 0.5, 0.4218], ["Ga", 0.5, 0.8333, 0.4218], ["Ga", 0.5, 0.3333, 0.4218], ["Ga", 0.6667, 0.6667, 0.4218], ["Ga", 0.8333, 1.0, 0.4218], ["Ga", 0.6667, 0.1667, 0.4218], ["Ga", 0.8333, 0.5, 0.4218], ["Ga", 0.0, 0.8333, 0.4218], ["Ga", 1.0, 0.3333, 0.4218], ["N", 0.0, 0.5, 0.4085], ["N", 0.1667, 0.8333, 0.4085], ["N", 0.0, 0.0, 0.4085], ["N", 0.1667, 0.3333, 0.4085], ["N", 0.3333, 0.6667, 0.4085], ["N", 0.3333, 0.1667, 0.4085], ["N", 0.5, 0.5, 0.4085], ["N", 0.6667, 0.8333, 0.4085], ["N", 0.5, 0.0, 0.4085], ["N", 0.6667, 0.3333, 0.4085], ["N", 0.8333, 0.6667, 0.4085], ["N", 0.8333, 0.1667, 0.4085], ["Ga", 0.0, 0.5, 0.3677], ["Ga", 0.1667, 0.8333, 0.3677], ["Ga", 0.0, 0.0, 0.3677], ["Ga", 0.1667, 0.3333, 0.3677], ["Ga", 0.3333, 0.6667, 0.3677], ["Ga", 0.3333, 0.1667, 0.3677], ["Ga", 0.5, 0.5, 0.3677], ["Ga", 0.6667, 0.8333, 0.3677], ["Ga", 0.5, 0.0, 0.3677], ["Ga", 0.6667, 0.3333, 0.3677], ["Ga", 0.8333, 0.6667, 0.3677], ["Ga", 0.8333, 0.1667, 0.3677], ["N", 0.1667, 0.6667, 0.3544], ["N", 0.3333, 1.0, 0.3544], ["N", 0.1667, 0.1667, 0.3544], ["N", 0.3333, 0.5, 0.3544], ["N", 0.5, 0.8333, 0.3544], ["N", 0.5, 0.3333, 0.3544], ["N", 0.6667, 0.6667, 0.3544], ["N", 0.8333, 1.0, 0.3544], ["N", 0.6667, 0.1667, 0.3544], ["N", 0.8333, 0.5, 0.3544], ["N", 0.0, 0.8333, 0.3544], ["N", 1.0, 0.3333, 0.3544], ["H", 0.3333, 1.0, 0.3332], ["H", 0.1667, 0.1667, 0.3332], ["H", 0.3333, 0.5, 0.3332], ["H", 0.5, 0.8333, 0.3332], ["H", 0.6667, 0.6667, 0.3332], ["H", 0.6667, 0.1667, 0.3332], ["H", 0.8333, 0.5, 0.3332], ["H", 0.0, 0.8333, 0.3332], ["H", 1.0, 0.3333, 0.3332], ["Ga", 0.9944, 0.494, 0.999], ["Ga", 0.1565, 0.8227, 0.9962], ["Ga", 0.998, 0.9971, 0.9984], ["Ga", 0.1692, 0.3324, 0.0064], ["Ga", 0.3314, 0.6641, 0.9988], ["Ga", 0.3374, 0.1761, 0.9997], ["Ga", 0.5163, 0.4985, 0.0016], ["Ga", 0.6699, 0.8346, 0.0013], ["Ga", 0.4955, 0.9991, 0.9957], ["Ga", 0.6674, 0.3468, 0.0019], ["Ga", 0.8145, 0.6488, 0.0032], ["Ga", 0.835, 0.1623, 0.997], ["N", 0.1636, 0.662, 0.0124], ["N", 0.326, 0.9975, 0.0105], ["N", 0.1651, 0.1634, 0.0137], ["N", 0.3415, 0.499, 0.012], ["N", 0.4986, 0.8346, 0.0121], ["N", 0.4994, 0.3302, 0.0165], ["N", 0.6636, 0.6694, 0.0167], ["N", 0.8361, 0.0018, 0.0137], ["N", 0.6669, 0.171, 0.0097], ["N", 0.8365, 0.498, 0.0159], ["N", 0.9901, 0.8236, 0.0114], ["N", 0.0003, 0.3302, 0.013], ["Ga", 0.166, 0.6667, 0.053], ["Ga", 0.3324, 0.999, 0.0521], ["Ga", 0.1663, 0.1644, 0.0545], ["Ga", 0.3364, 0.502, 0.0541], ["Ga", 0.5, 0.8342, 0.053], ["Ga", 0.4997, 0.3326, 0.0557], ["Ga", 0.6665, 0.6677, 0.0558], ["Ga", 0.8342, 0.0006, 0.0537], ["Ga", 0.6662, 0.1665, 0.0523], ["Ga", 0.8341, 0.4998, 0.0554], ["Ga", 0.9993, 0.8321, 0.0529], ["Ga", 0.9979, 0.3328, 0.0541], ["N", 0.0, 0.5, 0.0674], ["N", 0.1667, 0.8333, 0.0674], ["N", 0.0, 0.0, 0.0674], ["N", 0.1667, 0.3333, 0.0674], ["N", 0.3333, 0.6667, 0.0674], ["N", 0.3333, 0.1667, 0.0674], ["N", 0.5, 0.5, 0.0674], ["N", 0.6667, 0.8333, 0.0674], ["N", 0.5, 0.0, 0.0674], ["N", 0.6667, 0.3333, 0.0674], ["N", 0.8333, 0.6667, 0.0674], ["N", 0.8333, 0.1667, 0.0674], ["Ga", 0.0, 0.5, 0.1081], ["Ga", 0.1667, 0.8333, 0.1081], ["Ga", 0.0, 0.0, 0.1081], ["Ga", 0.1667, 0.3333, 0.1081], ["Ga", 0.3333, 0.6667, 0.1081], ["Ga", 0.3333, 0.1667, 0.1081], ["Ga", 0.5, 0.5, 0.1081], ["Ga", 0.6667, 0.8333, 0.1081], ["Ga", 0.5, 0.0, 0.1081], ["Ga", 0.6667, 0.3333, 0.1081], ["Ga", 0.8333, 0.6667, 0.1081], ["Ga", 0.8333, 0.1667, 0.1081], ["N", 0.1667, 0.6667, 0.1214], ["N", 0.3333, 1.0, 0.1214], ["N", 0.1667, 0.1667, 0.1214], ["N", 0.3333, 0.5, 0.1214], ["N", 0.5, 0.8333, 0.1214], ["N", 0.5, 0.3333, 0.1214], ["N", 0.6667, 0.6667, 0.1214], ["N", 0.8333, 1.0, 0.1214], ["N", 0.6667, 0.1667, 0.1214], ["N", 0.8333, 0.5, 0.1214], ["N", 0.0, 0.8333, 0.1214], ["N", 1.0, 0.3333, 0.1214], ["Ga", 0.1667, 0.6667, 0.1622], ["Ga", 0.3333, 1.0, 0.1622], ["Ga", 0.1667, 0.1667, 0.1622], ["Ga", 0.3333, 0.5, 0.1622], ["Ga", 0.5, 0.8333, 0.1622], ["Ga", 0.5, 0.3333, 0.1622], ["Ga", 0.6667, 0.6667, 0.1622], ["Ga", 0.8333, 1.0, 0.1622], ["Ga", 0.6667, 0.1667, 0.1622], ["Ga", 0.8333, 0.5, 0.1622], ["Ga", 0.0, 0.8333, 0.1622], ["Ga", 1.0, 0.3333, 0.1622], ["N", 0.0, 0.5, 0.1755], ["N", 0.1667, 0.8333, 0.1755], ["N", 0.0, 0.0, 0.1755], ["N", 0.1667, 0.3333, 0.1755], ["N", 0.3333, 0.6667, 0.1755], ["N", 0.3333, 0.1667, 0.1755], ["N", 0.5, 0.5, 0.1755], ["N", 0.6667, 0.8333, 0.1755], ["N", 0.5, 0.0, 0.1755], ["N", 0.6667, 0.3333, 0.1755], ["N", 0.8333, 0.6667, 0.1755], ["N", 0.8333, 0.1667, 0.1755], ["Ga", 0.0, 0.5, 0.2162], ["Ga", 0.1667, 0.8333, 0.2162], ["Ga", 0.0, 0.0, 0.2162], ["Ga", 0.1667, 0.3333, 0.2162], ["Ga", 0.3333, 0.6667, 0.2162], ["Ga", 0.3333, 0.1667, 0.2162], ["Ga", 0.5, 0.5, 0.2162], ["Ga", 0.6667, 0.8333, 0.2162], ["Ga", 0.5, 0.0, 0.2162], ["Ga", 0.6667, 0.3333, 0.2162], ["Ga", 0.8333, 0.6667, 0.2162], ["Ga", 0.8333, 0.1667, 0.2162], ["N", 0.1667, 0.6667, 0.2295], ["N", 0.3333, 1.0, 0.2295], ["N", 0.1667, 0.1667, 0.2295], ["N", 0.3333, 0.5, 0.2295], ["N", 0.5, 0.8333, 0.2295], ["N", 0.5, 0.3333, 0.2295], ["N", 0.6667, 0.6667, 0.2295], ["N", 0.8333, 1.0, 0.2295], ["N", 0.6667, 0.1667, 0.2295], ["N", 0.8333, 0.5, 0.2295], ["N", 0.0, 0.8333, 0.2295], ["N", 1.0, 0.3333, 0.2295], ["H", 0.3333, 1.0, 0.2508], ["H", 0.1667, 0.1667, 0.2508], ["H", 0.3333, 0.5, 0.2508], ["H", 0.5, 0.8333, 0.2508], ["H", 0.6667, 0.6667, 0.2508], ["H", 0.6667, 0.1667, 0.2508], ["H", 0.8333, 0.5, 0.2508], ["H", 0.0, 0.8333, 0.2508], ["H", 1.0, 0.3333, 0.2508], ["O", 0.6864, 0.8084, 0.9647], ["O", 0.6645, 0.5074, 0.9754], ["Sc", 0.7191, 0.3749, 0.7306], ["La", 0.7229, 0.0243, 0.8365], ["La", 0.216, 0.9873, 0.6516], ["La", 0.7756, 0.2407, 0.6486], ["O", 0.4713, 0.4609, 0.8793], ["O", 0.0463, 0.021, 0.6218], ["La", 0.7691, 0.258, 0.929], ["La", 0.0766, 0.9999, 0.8737], ["La", 0.6001, 0.4877, 0.642], ["O", 0.6765, 0.6704, 0.6774], ["O", 0.1343, 0.8014, 0.9579], ["O", 0.9035, 0.5601, 0.8194], ["O", 0.3365, 0.1868, 0.6243], ["O", 0.5067, 0.2005, 0.9161], ["O", 0.0965, 0.8585, 0.8368], ["O", 0.5638, 0.7308, 0.7372], ["O", 0.22, 0.917, 0.7726], ["La", 0.4188, 0.39, 0.8292], ["La", 0.8584, 0.157, 0.7687], ["O", 0.3402, 0.6631, 0.9024], ["O", 0.882, 0.1621, 0.6217], ["La", 0.1502, 0.0368, 0.8016], ["La", 0.0336, 0.6809, 0.7706], ["La", 0.082, 0.461, 0.7135], ["O", 0.5174, 0.0221, 0.624], ["O", 0.0253, 0.0051, 0.9608], ["O", 0.6593, 0.6234, 0.8213], ["O", 0.8481, 0.1426, 0.9597], ["O", 0.3156, 0.6405, 0.9612], ["O", 0.6642, 0.9261, 0.7906], ["La", 0.401, 0.7512, 0.7737], ["La", 0.8437, 0.779, 0.9369], ["La", 0.2891, 0.0383, 0.9369], ["O", 0.1219, 0.6779, 0.682], ["O", 0.4102, 0.3974, 0.6725], ["O", 0.2336, 0.1586, 0.7408], ["La", 0.2101, 0.305, 0.6423], ["La", 0.4836, 0.1295, 0.87], ["O", 0.3719, 0.2443, 0.9641], ["O", 0.2578, 0.1558, 0.8439], ["O", 0.8374, 0.6859, 0.8715], ["O", 0.8401, 0.2416, 0.814], ["O", 0.9647, 0.7284, 0.7265], ["Sc", 0.1683, 0.6206, 0.6448], ["Sc", 0.002, 0.1356, 0.9325], ["O", 0.972, 0.4133, 0.7602], ["O", 0.0053, 0.4743, 0.6239], ["La", 0.5409, 0.4174, 0.9268], ["O", 0.9435, 0.4622, 0.9629], ["O", 0.7274, 0.2091, 0.8816], ["O", 0.0999, 0.2341, 0.7851], ["Sc", 0.329, 0.2624, 0.7042], ["Sc", 0.8845, 0.7386, 0.8293], ["O", 0.2814, 0.9953, 0.7023], ["La", 0.8405, 0.9091, 0.6468], ["O", 0.841, 0.396, 0.6962], ["O", 0.8902, 0.9631, 0.9094], ["O", 0.2169, 0.6632, 0.7377], ["Sc", 0.2857, 0.8168, 0.7078], ["La", 0.5056, 0.7971, 0.9356], ["Sc", 0.5146, 0.8654, 0.6427], ["O", 0.2159, 0.6743, 0.8056], ["La", 0.2296, 0.4175, 0.8904], ["O", 0.1903, 0.4743, 0.6696], ["O", 0.8611, 0.9212, 0.8438], ["O", 0.4511, 0.92, 0.7363], ["La", 0.4146, 0.102, 0.75], ["Sc", 0.2849, 0.3367, 0.7642], ["O", 0.9233, 0.8171, 0.7882], ["O", 0.6743, 0.2121, 0.755], ["O", 0.4238, 0.798, 0.6821], ["O", 0.768, 0.4691, 0.9166], ["La", 0.8939, 0.6454, 0.6827], ["O", 0.9929, 0.8743, 0.6755], ["O", 0.2491, 0.9384, 0.8915], ["O", 0.1795, 0.1802, 0.9106], ["O", 0.6809, 0.3424, 0.6228], ["O", 0.8142, 0.6815, 0.6244], ["O", 0.2914, 0.4111, 0.7245], ["O", 0.6013, 0.3243, 0.8408], ["La", 0.4503, 0.5981, 0.6959], ["O", 0.3463, 0.6917, 0.6228], ["O", 0.486, 0.9312, 0.8515], ["O", 0.5255, 0.3003, 0.7179], ["O", 0.0246, 0.3284, 0.9187], ["La", 0.2345, 0.762, 0.8558], ["O", 0.1612, 0.1575, 0.6794], ["La", 0.6455, 0.9475, 0.714], ["La", 0.7166, 0.3652, 0.7993], ["La", 0.0438, 0.9693, 0.7203], ["O", 0.4842, 0.9864, 0.9577], ["O", 0.0674, 0.5689, 0.8809], ["La", 0.1011, 0.4335, 0.8086], ["O", 0.6416, 0.8232, 0.6205], ["O", 0.6271, 0.6703, 0.9177], ["O", 0.4277, 0.4742, 0.6172], ["O", 0.2258, 0.4232, 0.8443], ["O", 0.3634, 0.5183, 0.7864], ["O", 0.3943, 0.2586, 0.7872], ["O", 0.6962, 0.0056, 0.6677], ["La", 0.6393, 0.6951, 0.8704], ["La", 0.831, 0.4627, 0.8693], ["O", 0.8717, 0.0357, 0.7304], ["La", 0.1135, 0.5989, 0.9309], ["La", 0.6919, 0.7, 0.7741], ["O", 0.1599, 0.7956, 0.6241], ["O", 0.7417, 0.5128, 0.7615]]}, "definitions": "The barrier for holes is the channel's valence edge less the insulator's, and that for electrons is the insulator's conduction edge less the channel's. By our own rule, the glass's valence edge passes over one filled level for every 20 anions, which in oxides usually puts it 0.2 to 0.7 eV under the highest, and with nitrogen can put it further. Its conduction edge passes over up to as many empty levels that are spread over fewer than ten atoms.", "run_times": ["r²SCAN and HSE06 on the channel's crystal (4 atoms): 11 s on 16 vCPUs (Intel Xeon).", "melt, quench and vibrations of the glass with PET-MAD, 6 runs (100 atoms): 1,864 to 2,225 s each on 4 vCPUs (AMD EPYC).", "r²SCAN relaxation of the glass in the DFT code, 6 runs (100 atoms): 293 to 573 s each on 16 vCPUs (AMD EPYC, Intel Xeon).", "levels of the glass in the DFT code, once with HSE06 and twice with dielectric-dependent PBE0, 6 runs (100 atoms): 297 to 589 s each on 16 vCPUs (AMD EPYC, Intel Xeon).", "melt and quench of the insulator on the channel with PET-MAD, 10 runs (277 atoms): 613 to 1,543 s each on 16 vCPUs (AMD EPYC, Intel Xeon).", "r²SCAN relaxation of the stack in the DFT code, 10 runs (367 atoms): 450 to 1,700 s each on 16 vCPUs (AMD EPYC, Intel Xeon)."]}